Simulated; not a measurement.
{"formula": "C12H12CdN10O2", "space_group": "P2_1/c", "property": "one free layer's structure and bands, and the energy to peel it off the crystal", "method": {"name": "r²SCAN+rVV10, with HSE06 for the gap that is marked so", "program": "dft", "known_error": "In our tests its exfoliation energies lay within the wide scatter of measurements for three crystals and 35% under the one measurement for a fourth, the gaps of 11 monolayers were on average a fifth narrower than tunnelling spectra give on a substrate (which itself narrows them), and the ionisation energies of three dichalcogenides were within 0.15 eV of the usual values on a substrate, so that with the narrow gaps their affinities came out 0.4 to 0.6 eV too large, while wide-gap BN's ionisation energy was 1.5 eV too small. Those tests were all without HSE06."}, "notes": ["Energies are for each Å² that the layer has in the crystal.", "The layers touch through hydrogen atoms and may be held by hydrogen bonds, which hold none of the crystals in our tests.", "X lies along the layer's a, and Y along its b.", "The layer's values leave out spin–orbit coupling.", "The shortest contact between the crystal's layers is N–H.", "The layer was relaxed with about 14 Å of vacuum between its images, keeping its symmetry, and wasn't tested for distortions or unstable vibrations.", "The space group and the ground state are the bulk crystal's, as are the sizes of the errors in the later notes, though their warnings about the method hold for the layer too.", "The remaining notes are on the crystal's structure and ground state.", "The gap in r²SCAN+rVV10 is typically 20 to 30% too narrow, by our tests."], "caution": "Some of these results are doubtful; see the notes after them.", "values": {"exfoliation_energy_meV_per_Å2": null, "exfoliation_energy_without_relaxing_the_layer_meV_per_Å2": 56.7, "layer_band_gap_eV": null, "layer_spacing_in_the_crystal_Å": 6.29, "shortest_contact_between_layers_Å": 1.75}, "structure": {"free_layer": {"layer_group_in_its_standard_setting": "p2_1/b11", "cell": {"a": 7.385, "b": 13.906, "gamma": 90.0}, "columns": ["element", "x", "y", "height_Å"], "atoms": [["Cd", 0.0, 0.0, 0.0], ["Cd", 0.5, 0.5, 0.0], ["C", 0.6722, 0.182, -2.897], ["C", 0.8278, 0.682, -2.897], ["C", 0.01, 0.83, -2.633], ["C", 0.49, 0.33, -2.633], ["C", 0.7373, 0.6053, -2.322], ["C", 0.7627, 0.1053, -2.322], ["C", 0.5792, 0.2463, -2.073], ["C", 0.9208, 0.7463, -2.073], ["C", 0.574, 0.2264, -0.702], ["C", 0.926, 0.7264, -0.702], ["C", 0.6662, 0.1473, -0.216], ["C", 0.8338, 0.6473, -0.216], ["C", 0.1662, 0.3527, 0.216], ["C", 0.3338, 0.8527, 0.216], ["C", 0.074, 0.2736, 0.702], ["C", 0.426, 0.7736, 0.702], ["C", 0.0792, 0.2537, 2.073], ["C", 0.4208, 0.7537, 2.073], ["C", 0.2373, 0.8947, 2.322], ["C", 0.2627, 0.3947, 2.322], ["C", 0.51, 0.67, 2.633], ["C", 0.99, 0.17, 2.633], ["C", 0.1722, 0.318, 2.897], ["C", 0.3278, 0.818, 2.897], ["O", 0.1891, 0.1087, -1.202], ["O", 0.3109, 0.6087, -1.202], ["O", 0.6891, 0.3913, 1.202], ["O", 0.8109, 0.8913, 1.202], ["N", 0.1472, 0.9201, -4.014], ["N", 0.3528, 0.4201, -4.014], ["N", 0.0687, 0.8347, -3.897], ["N", 0.4313, 0.3347, -3.897], ["N", 0.1353, 0.9663, -2.874], ["N", 0.3647, 0.4663, -2.874], ["N", 0.0493, 0.9113, -1.968], ["N", 0.4507, 0.4113, -1.968], ["N", 0.7368, 0.5883, -1.0], ["N", 0.7632, 0.0883, -1.0], ["N", 0.2368, 0.9117, 1.0], ["N", 0.2632, 0.4117, 1.0], ["N", 0.5493, 0.5887, 1.968], ["N", 0.9507, 0.0887, 1.968], ["N", 0.6353, 0.5337, 2.874], ["N", 0.8647, 0.0337, 2.874], ["N", 0.5687, 0.6653, 3.897], ["N", 0.9313, 0.1653, 3.897], ["N", 0.6472, 0.5799, 4.014], ["N", 0.8528, 0.0799, 4.014], ["H", 0.6766, 0.1934, -3.966], ["H", 0.8234, 0.6934, -3.966], ["H", 0.6586, 0.5564, -2.933], ["H", 0.8414, 0.0564, -2.933], ["H", 0.1967, 0.0682, -2.027], ["H", 0.3033, 0.5682, -2.027], ["H", 0.1885, 0.6235, -0.936], ["H", 0.3115, 0.1235, -0.936], ["H", 0.1668, 0.3687, -0.845], ["H", 0.3332, 0.8687, -0.845], ["H", 0.5028, 0.2728, -0.012], ["H", 0.9972, 0.7728, -0.012], ["H", 0.0028, 0.2272, 0.012], ["H", 0.4972, 0.7272, 0.012], ["H", 0.6668, 0.1313, 0.845], ["H", 0.8332, 0.6313, 0.845], ["H", 0.6885, 0.8765, 0.936], ["H", 0.8115, 0.3765, 0.936], ["H", 0.6967, 0.4318, 2.027], ["H", 0.8033, 0.9318, 2.027], ["H", 0.1586, 0.9436, 2.933], ["H", 0.3414, 0.4436, 2.933], ["H", 0.1766, 0.3066, 3.966], ["H", 0.3234, 0.8066, 3.966]], "relaxed_in": "r²SCAN+rVV10"}, "bulk_crystal": {"cell": {"a": 8.378, "b": 7.865, "c": 12.988, "beta": 124.41}, "sites": [["Cd", "2a", 0, 0, 0], ["C", "4e", 0.2191, 0.0469, 0.3236], ["C", "4e", 0.3367, 0.7173, 0.1434], ["C", "4e", 0.3608, 0.6593, 0.4927], ["C", "4e", 0.3977, 0.1388, 0.3685], ["C", "4e", 0.4745, 0.2514, 0.9704], ["C", "4e", 0.4986, 0.1211, 0.3128], ["O", "4e", 0.1625, 0.2413, 0.5619], ["N", "4e", 0.0161, 0.0658, 0.6819], ["N", "4e", 0.0396, 0.099, 0.7884], ["N", "4e", 0.1063, 0.5294, 0.7119], ["N", "4e", 0.144, 0.0255, 0.3901], ["N", "4e", 0.2689, 0.6709, 0.5497], ["H", "4e", 0.1544, 0.1599, 0.5007], ["H", "4e", 0.1225, 0.177, 0.6089], ["H", "4e", 0.2563, 0.7071, 0.1856], ["H", "4e", 0.3003, 0.5701, 0.4158], ["H", "4e", 0.4044, 0.2346, 0.0187], ["H", "4e", 0.4488, 0.035, 0.2355]], "relaxed_in": "r²SCAN+rVV10", "starting_structure": "a measured one from the Crystallography Open Database"}}, "ground_state": {"method": "r²SCAN+rVV10", "program": "dft", "energy_above_hull_meV_per_atom": 224, "magnetic_order": "none"}, "notes_on_the_results": {"notes": ["The state of the free layer is in doubt, since its cell was still changing at our limit on its steps. So the relaxed layer's figures are unreliable, and none is given as a value. Its structure is given as its runs left it.", "The layer changes its shape when it's freed, with atoms moving by up to 1.7 Å.", "The layer's gap comes out indirect, with its valence top at a point 0.5 of the way from Γ to X and its conduction bottom at a point 0.7 of the way from Γ to Y, but by under 0.1 eV, too little for the method to settle.", "In HSE06, by the DFT code, at the same positions and without spin–orbit coupling, the layer's gap is 4.62 eV, direct or nearly so. The crystal's gap in HSE06 is 4.37 eV."]}, "run_times": {"this_property": ["r²SCAN+rVV10 single point, 5 runs (74 atoms): from 13 s (30 k-points) to 28 s (6 k-points, cell with vacuum) on 16 vCPUs (AMD EPYC), summing to 1.7 min.", "r²SCAN+rVV10 relaxation in a fixed cell, 11 runs (74 atoms, 6 k-points, cell with vacuum): from 47 s (10 steps) to 1.9 min (15 steps) on 16 vCPUs (AMD EPYC), summing to 14 min.", "r²SCAN+rVV10 single point with band energies, 2 runs (74 atoms, 6 k-points, cell with vacuum): 91 s (bands at 49 k-points) and 95 s (bands at 25 k-points) on 16 vCPUs (AMD EPYC).", "HSE06 single point with band energies (74 atoms, 4 k-points, bands at 3 k-points, cell with vacuum): 94 s on 32 vCPUs (AMD EPYC).", "HSE06 single point with band energies (74 atoms, 8 k-points, bands at 1 k-point): 33 s on 16 vCPUs (AMD EPYC).", "Together these used 6.0 vCPU-hours."]}}